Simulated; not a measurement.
{"formula": "MgCuZn", "space_group": "Imma", "property": "electric field gradients and quadrupole couplings", "method": {"name": "r²SCAN", "program": "dft", "known_error": "In our tests on 74 crystals, 83 quadrupole couplings of various elements lay typically 10% from the measured ones, and within 25% four times in five, though small ones can be far off."}, "notes": ["The gradients are for atoms at rest. Vzz is the tensor's principal value of largest size. A coupling is the size of eQVzz/h, for the isotope's tabulated quadrupole moment Q (Stone, IAEA, INDC(NDS)-0833, 2021)."], "caution": "Some of these results are doubtful; see the notes after them.", "values": {"sites": {"Mg": {"Vzz_1e21_V_per_m2": 0.18, "asymmetry": 0.3, "isotope": "25Mg", "quadrupole_coupling_size_MHz": 0.872, "highest_NQR_line_MHz": 0.257}, "Cu": {"Vzz_1e21_V_per_m2": -3.28, "asymmetry": 0.16, "Vzz_axis": "at 46° to its shortest bond (to Zn)", "isotope": "63Cu", "quadrupole_coupling_size_MHz": 17.5, "highest_NQR_line_MHz": 8.77}, "Zn": {"Vzz_1e21_V_per_m2": -4.81, "asymmetry": 0.23, "isotope": "67Zn", "quadrupole_coupling_size_MHz": 14.2, "highest_NQR_line_MHz": 4.21}}}, "structure": {"cell": {"a": 5.007, "b": 5.054, "c": 7.041}, "sites": [["Mg", "4e", 0, 0.25, 0.628], ["Cu", "4a", 0, 0, 0], ["Zn", "4c", 0.25, 0.25, 0.25]], "relaxed_in": "r²SCAN", "starting_structure": "a calculated one from the Materials Project"}, "ground_state": {"method": "r²SCAN", "program": "dft", "energy_above_hull_meV_per_atom": 0, "magnetic_order": "none"}, "notes_on_the_results": {"notes": ["By Löwdin's projections, Cu's d orbitals hold 9.83 electrons, and dxy + dx²−y² − (dxz + dyz)/2 − dz² is +0.02, with z along the axis of Vzz. These counts move charge from anions to cations, so they compare only between sites with like neighbours, and to about 0.03 electron. A positive imbalance makes Vzz more positive, but uneven p orbitals, which aren't counted, often outweigh it.", "At Mg and Zn, a coarser mesh of k-points may change the gradient by up to a quarter, or by 0.04 × 10²¹ V/m² where it is small."]}, "run_times": {"this_property": ["r²SCAN single point with electric field gradients (6 atoms, 16×16×16 k-mesh): 16 s on 16 vCPUs (AMD EPYC).", "r²SCAN single point with electric field gradients (6 atoms, 2,025 k-points): 28 s on 4 vCPUs (AMD EPYC).", "r²SCAN single point (6 atoms, 10×10×10 k-mesh): 22 s on 4 vCPUs (AMD EPYC).", "Together these used 7.6 vCPU-minutes."]}}